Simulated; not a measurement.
{"title": "On bare hexagonal La₂O₃(0001), one La atom takes 2 HCOO", "sort": "removal by an acid", "process": "A model of a step in thermal atomic layer etching. Materials and reagents are varied systematically, so this pair needn't be a known or workable etch.", "surface": "bare hexagonal La₂O₃(0001). The reacting atom is one of the top La atoms, chosen for its low coordination. It starts with 6 O as neighbours.", "notation": "Each energy is that of its equation's right side less the left, so it's negative where energy is released. What isn't in square brackets is a gas.", "series": [{"series": "On oxides, a metal atom takes 2 HCOO", "what_changes": "the surface", "here": "bare hexagonal La₂O₃(0001)"}, {"series": "On bare hexagonal La₂O₃(0001), one La atom takes 2 of an anionic ligand", "what_changes": "the ligand", "here": "HCOO"}, {"series": "On bare hexagonal La₂O₃(0001), one La atom takes one HCOO after another", "what_changes": "their number", "here": 2}], "method": {"slab": "The slab was cut from the bulk crystal, with 2 layers of five planes, of which the lowest is held. Its back is bare and relaxed. For this record DFT relaxed all but the 45 held atoms of the slab's 90 (La₃₆O₅₄), in a periodic cell of 11.79 by 11.79 Å at 120° (1.20 nm²) that is 30 Å high.", "dft": "Plane-wave PAW DFT in our DFT code, with a cutoff of 570 eV (around which the plane waves fade out), a 2×2 mesh of k-points shifted from Γ by 0.5 and 0.5 of a step, Gaussian smearing of 0.02 eV and a dipole correction. Each gas is one molecule in a box, at the same cutoff. Structures were converged on r²SCAN+rVV10's own forces, to 0.03 eV/Å unless a doubt says otherwise, by our optimiser, in which a learned potential only chooses the next point. Each energy is then a single point with a search for lower electronic states, magnetic ones included. The values in HSE06-D3(BJ), rev-vdW-DF2, RPBE and ωB97M-V are such single points on r²SCAN+rVV10's structures, and not those methods' own minima or saddles. RPBE has no dispersion term, so can put a state that dispersion binds, as it does a large adsorbed molecule, far too high. VASP 6.6.1 repeated r²SCAN+rVV10's single points, with its own PAW datasets and a cutoff of 600 eV.", "search": "Each changed surface was searched with the potential PET-MAD-S 1.6, learned from r²SCAN without spin, with D3(BJ) added, in 432 to 480 relaxations from random starts, short hot dynamics, ligands placed anew, hops of anions and hops of protons. Only forms in which every ligand is whole and bonded to the reacting atom, and no other metal atom has moved by over 1.6 Å, were counted. Those counts include a deeper search, from new starts and with more moves of anions, for the surface with 1 HCOO on its La atom and 1 H on its O atoms and the surface with 2 HCOO on its La atom and 2 H on its O atoms. Molecules' shapes and spins were searched with the learned potential OrbMol-v2. DFT relaxed the lowest one or few of each, and its own lowest is given. A lower form may exist."}, "known_errors": ["This sort missed our check against whether acetylacetone etches oxide powders continuously, a little or not at all, which tests only an order. Over 9 cases, the energy of an atom's whole removal from one flat face in r²SCAN+rVV10 put 7 of 20 like pairs (35%) in the measured order, where the mark was 75% and chance gives 50%. So these energies alone don't tell which oxides an acid etches. No other acid was tested. Split afterwards, 4 of 6 pairs of one valence were right, but only 3 of the other 14. The likely reason is that these energies lack the entropy of the gas that is used up, and so favour a metal that takes more ligands.", "A search with twice the effort and another seed led DFT to a form of one of the changed surfaces over 0.1 eV lower in 11 of 46 repeated cases (by up to 1.33 eV). Those repeats were made without any deeper search. On halides, slabs with 1.5 to 2.1 times the atoms changed 12 cases' energies by 0.076 eV on average (2.1% of their mean size), and by at most 0.22. VASP, on the same structures and where it found the same total moments, changed 26 cases' energies by 0.035 eV on average (1.3% of their mean size), and by at most 0.18. A finer k-mesh changed 24 cases' energies by 0.007 eV on average (0.2% of their mean size), and by at most 0.08.", "With two or more ligands on the atom, one search alone can miss a far lower form. ", "Molecules and crystals passed our check of the changes between like cases, against measured or tabulated enthalpies, which include the vibrations that these energies lack. r²SCAN+rVV10's mean errors, with their shares of the enthalpies' mean size, were 0.17 eV (5%) for 19 sublimations of halides, 0.10 eV (9%) for 13 gaseous dimers and adducts, 0.31 eV (33%) for 9 gas reactions that each exchange two to four F for Cl (half of it from InF₃ alone) and 0.33 eV (35%) for 4 reactions that form gaseous acetylacetonates. In the first two groups its values mostly lie above the enthalpies. On r²SCAN+rVV10's structures the four shares were 4, 8, 50 and 52% in HSE06-D3(BJ); 11, 10, 39 and 46% in rev-vdW-DF2; 43, 42, 41 and 53% in RPBE; 4, 5, 35 and 24% in ωB97M-V.", "Energies are electronic ones, extrapolated to no smearing, with no zero-point, thermal or entropy terms and no spin–orbit coupling. They hold for this slab and coverage, and the slab's size wasn't varied for this case.", "These are differences between minima. No barrier was calculated, nor any decomposition of the ligands, and each gas is the one written molecule, though some would condense or form larger ones."], "values": [{"quantity": "energy to take up the last ligand from its acid", "definition": "[the surface with 1 HCOO on its La atom and 1 H on its O atoms] + HCOOH → [the surface with 2 HCOO on its La atom and 2 H on its O atoms]", "eV": {"r²SCAN+rVV10": -2.22, "HSE06-D3(BJ)": -2.19, "rev-vdW-DF2": -1.93, "RPBE": -1.12, "ωB97M-V": -2.31, "r²SCAN+rVV10 in VASP": -2.22}, "agreement": "The 4 methods with dispersion agree on the sign, and span 0.38 eV, or 17% of r²SCAN+rVV10's value. RPBE, without dispersion, has the same sign as r²SCAN+rVV10."}], "states": {"about": "All of these are r²SCAN+rVV10's, unless a key names another method. An atom's number is its place in the cell, and a bonded neighbour is any atom within about 1.3 times the sum of the covalent radii. A slab's gap and edges are those of the whole thin slab at its k-points, surface states and underside included, so they aren't the material's own. Those points omit Γ, so they can overstate even the slab's gap, and serve only to compare states. The dipole is the whole cell's, and is positive where its positive end is on top. Numbers differ from state to state. Positions are those of the reacting atom, its ligands and their bonded neighbours, or of the atoms around a vacancy, with the vacuum along +z.", "each": [{"state": "the starting surface", "formula": "La₃₆O₅₄", "bonded_neighbours_Å": {"La78": "O87 2.35, O90 2.35, O86 2.35, O69 2.72, O70 2.72, O72 2.72"}, "bonds_that_tie_it_to_the_surface_Å": {"La78": [2.35, 2.35, 2.35, 2.72, 2.72, 2.72]}, "bader_charges_e": {"La78": 2.09}, "gap_eV": {"r²SCAN+rVV10": 4.45, "HSE06-D3(BJ)": 5.39}, "band_edges_from_the_vacuum_eV": {"r²SCAN+rVV10": {"highest_filled": -5.74, "lowest_empty": -1.29}, "HSE06-D3(BJ)": {"highest_filled": -6.37, "lowest_empty": -0.98}}, "dipole_e_Å": 0.01, "positions_Å": "O69 0.00 6.80 14.16; O70 1.96 10.20 14.16; O72 3.92 6.80 14.16; La78 1.96 7.94 15.67; O86 1.96 5.67 16.27; O87 0.00 9.07 16.27; O90 3.92 9.07 16.27"}, {"state": "the surface with 1 HCOO on its La atom and 1 H on its O atoms", "formula": "La₃₆CH₂O₅₆", "other_starts_relaxed_by_dft_lie_higher_by_eV": [0.04, 0.04, 0.04], "bonded_neighbours_Å": {"La78": "O87 2.32, O90 2.33, O86 2.37, O91 2.57, O70 2.71, O69 2.87, O72 3.03", "H95": "O82 0.97"}, "bonds_that_tie_it_to_the_surface_Å": {"La78": [2.32, 2.33, 2.37, 2.71, 2.87, 3.03]}, "ligands'_bonds_to_metal_atoms_Å": ["HCOO: O91–La74 2.99, O91–La78 2.57, O93–La74 2.54"], "rise_from_its_starting_place_Å": 0.07, "bader_charges_e": {"La78": 2.11, "O91": -1.31, "O93": -1.29, "sum over the ligands": -0.83}, "gap_eV": {"r²SCAN+rVV10": 4.31, "HSE06-D3(BJ)": 5.29}, "dipole_e_Å": -0.01}, {"state": "the surface with 2 HCOO on its La atom and 2 H on its O atoms", "formula": "La₃₆C₂H₄O₅₈", "other_starts_relaxed_by_dft_lie_higher_by_eV": [0.03, 0.05, 0.15], "bonded_neighbours_Å": {"La78": "8 O at 2.28 to 2.92", "H99": "O82 0.97", "H100": "O87 0.97"}, "bonds_that_tie_it_to_the_surface_Å": {"La78": [2.28, 2.34, 2.63, 2.71, 2.75, 2.92]}, "ligands'_bonds_to_metal_atoms_Å": ["HCOO: O91–La74 2.94, O91–La78 2.61, O93–La74 2.55", "HCOO: O95–La81 2.55, O97–La77 2.61, O97–La78 2.72"], "rise_from_its_starting_place_Å": 0.09, "bader_charges_e": {"La78": 2.14, "O91": -1.31, "O93": -1.29, "O95": -1.26, "O97": -1.32, "sum over the ligands": -1.64}, "gap_eV": {"r²SCAN+rVV10": 4.29, "HSE06-D3(BJ)": 5.32}, "band_edges_from_the_vacuum_eV": {"r²SCAN+rVV10": {"highest_filled": -5.73, "lowest_empty": -1.44}, "HSE06-D3(BJ)": {"highest_filled": -6.34, "lowest_empty": -1.02}}, "dipole_e_Å": -0.05, "positions_Å": "O69 -0.27 7.01 14.21; O70 1.87 10.16 14.27; O72 4.08 7.06 14.14; La74 -0.09 4.60 15.67; La77 3.97 4.47 15.69; La78 2.06 7.85 15.75; La81 5.81 7.92 15.85; O82 -0.05 2.21 16.68; O86 1.96 5.58 15.24; O87 -0.03 9.17 16.67; O90 3.84 9.15 16.33; O91 0.60 6.71 17.60; C92 0.90 5.75 18.37; O93 0.81 4.54 18.06; H94 1.25 6.00 19.39; O95 5.40 7.40 18.31; C96 4.35 6.75 18.40; O97 3.61 6.38 17.43; H98 4.02 6.43 19.41; H99 0.06 2.46 17.61; H100 0.05 8.79 17.56"}, {"state": "HCOOH", "formula": "CH₂O₂", "bonded_neighbours_Å": {"H1": "O2 0.97"}, "bader_charges_e": {"H1": 0.59, "O4": -1.21}}]}, "run_times": ["r²SCAN+rVV10 relaxation in our DFT code, with the learned potential PET-MAD choosing the steps, 9 runs (90 to 100 atoms): 78 to 493 s each on 16 vCPUs (AMD EPYC, Intel Xeon).", "r²SCAN+rVV10 single point in our DFT code, with a search for lower electronic states, 9 runs (90 to 100 atoms): 175 to 566 s each on 16 vCPUs (AMD EPYC, AMD EPYC 9755, Intel Xeon).", "search for low forms with the learned potential PET-MAD and D3(BJ), 6 runs (92 to 100 atoms): 586 to 3,362 s each on 16 vCPUs (AMD EPYC, Intel Xeon).", "search for low forms with the learned potential PET-MAD and D3(BJ) (90 atoms): 1,950 s on 32 vCPUs (AMD EPYC).", "rev-vdW-DF2 single point in our DFT code, with a search for lower electronic states, 3 runs (90 to 100 atoms): 117 to 236 s each on 16 vCPUs (AMD EPYC, Intel Xeon).", "RPBE single point in our DFT code, with a search for lower electronic states, 3 runs (90 to 100 atoms): 113 to 192 s each on 16 vCPUs (AMD EPYC, Intel Xeon).", "HSE06-D3(BJ) single point in our DFT code, with a search for lower electronic states (90 atoms): 36 s on one H200.", "ωB97M-V single point in our DFT code, with a search for lower electronic states (90 atoms): 90 s on one H200.", "a run of our DFT code that needed more memory, 4 runs (95 to 100 atoms): 378 to 2,174 s each on 16 vCPUs (AMD EPYC).", "HSE06-D3(BJ) single point in our DFT code, with a search for lower electronic states, 2 runs (95 to 100 atoms): 730 to 1,663 s each on 32 vCPUs (Intel Xeon).", "ωB97M-V single point in our DFT code, with a search for lower electronic states, 2 runs (95 to 100 atoms): 3,326 to 3,747 s each on 32 vCPUs (Intel Xeon).", "search for a molecule's low forms with the learned potential OrbMol-v2 (5 atoms): 11 s on 8 vCPUs (AMD EPYC).", "r²SCAN+rVV10 relaxation of a molecule in our DFT code, with the learned potential OrbMol-v2 choosing the steps (5 atoms): 16 s on 16 vCPUs (AMD EPYC).", "r²SCAN+rVV10 single point of a molecule in our DFT code, with a search for lower electronic states (5 atoms): 40 s on 8 vCPUs (AMD EPYC).", "rev-vdW-DF2 single point of a molecule in our DFT code, with a search for lower electronic states (5 atoms): 21 s on 8 vCPUs (AMD EPYC).", "RPBE single point of a molecule in our DFT code, with a search for lower electronic states (5 atoms): 13 s on 8 vCPUs (AMD EPYC).", "HSE06-D3(BJ) single point of a molecule in our DFT code, with a search for lower electronic states (5 atoms): 28 s on 8 vCPUs (AMD EPYC).", "ωB97M-V single point of a molecule in our DFT code, with a search for lower electronic states (5 atoms): 72 s on 8 vCPUs (AMD EPYC)."]}